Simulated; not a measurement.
{"series": "Ions by the loss of Me from SnMe(NH2)ₙ, in the gas", "what_changes": "the number of NH2 ligands, n", "about": "These values are gathered from the members' own records, and the series may have further members that aren't given here. A pair of members is compared in the methods that have both. The methods disagree on it if two put it in opposite orders, each by more than any stated margin, and it's otherwise too close to tell if one is within that margin. Signs are counted likewise. A percentage is null where the mean size is within the margin. Agreement between methods doesn't show that they're right.", "quantities": [{"quantity": "the threshold at 0 K of dissociative attachment, with the electron on what is lost, in eV", "methods_and_checks": ["A threshold is the least energy that an electron has to bring for the parts at rest, with no barrier or resonance calculated, and a negative one means that the step gives out energy. Single points in PySCF, in a triple-zeta basis with diffuse functions (quadruple zeta for CCSD(T)), on ωB97X-D3(BJ) structures, with a shared spin–orbit shift and, unless the value is vertical, zero-point energy. A member may never have been made. Each ion has the lowest form that any start reached. Other isomers weren't searched for, and may lie lower. Thresholds of attachment aren't checked against measurements."], "members": [{"member": "e⁻ + SnMe → Sn + CH3⁻", "note": "One determinant may give only part of the spin–orbit lowering of the free Sn, so thresholds that produce it may be too high.", "ωB97M-V": 2.21, "PBE0-D3(BJ)": 2.3, "r²SCAN-D4": 2.24, "B2GP-PLYP-D3(BJ)": 2.26, "CCSD(T)": 2.16}, {"member": "e⁻ + SnMe(NH2) → Sn(NH2) + CH3⁻", "ωB97M-V": 2.42, "PBE0-D3(BJ)": 2.48, "r²SCAN-D4": 2.39, "B2GP-PLYP-D3(BJ)": 2.47, "CCSD(T)": 2.41}, {"member": "e⁻ + SnMe(NH2)2 → Sn(NH2)2 + CH3⁻", "ωB97M-V": 0.8, "PBE0-D3(BJ)": 0.98, "r²SCAN-D4": 0.95, "B2GP-PLYP-D3(BJ)": 0.8, "CCSD(T)": 0.76}, {"member": "e⁻ + SnMe(NH2)3 → Sn(NH2)3 + CH3⁻", "ωB97M-V": 2.76, "PBE0-D3(BJ)": 2.74, "r²SCAN-D4": 2.54, "B2GP-PLYP-D3(BJ)": 2.78, "CCSD(T)": 2.8}], "agreement": {"margin": 0.05, "all methods": {"on_each_member's_sign": {"agree": 4, "disagree": 0}, "on_each_pair's_order": {"agree": 6, "disagree": 0}}, "PBE0-D3(BJ) against ωB97M-V": {"on_each_member's_sign": {"agree": 4, "disagree": 0}, "on_each_pair's_order": {"agree": 6, "disagree": 0}, "mean_difference": 0.0775, "mean_absolute_difference_as_percent_of_the_mean_size": 4.3, "mean_absolute_difference_in_changes_between_members_as_percent_of_their_mean_size": 10.3}, "r²SCAN-D4 against ωB97M-V": {"on_each_member's_sign": {"agree": 4, "disagree": 0}, "on_each_pair's_order": {"agree": 6, "disagree": 0}, "mean_difference": -0.0175, "mean_absolute_difference_as_percent_of_the_mean_size": 5.3, "mean_absolute_difference_in_changes_between_members_as_percent_of_their_mean_size": 19.2}, "B2GP-PLYP-D3(BJ) against ωB97M-V": {"on_each_member's_sign": {"agree": 4, "disagree": 0}, "on_each_pair's_order": {"agree": 6, "disagree": 0}, "mean_difference": 0.03, "mean_absolute_difference_as_percent_of_the_mean_size": 1.5, "mean_absolute_difference_in_changes_between_members_as_percent_of_their_mean_size": 3.0}, "CCSD(T) against ωB97M-V": {"on_each_member's_sign": {"agree": 4, "disagree": 0}, "on_each_pair's_order": {"agree": 6, "disagree": 0}, "mean_difference": -0.015, "mean_absolute_difference_as_percent_of_the_mean_size": 1.7, "mean_absolute_difference_in_changes_between_members_as_percent_of_their_mean_size": 4.9}}}, {"quantity": "the threshold at 0 K of dissociative ionisation, in eV", "methods_and_checks": ["A threshold is the least energy that an electron has to bring for the parts at rest, with no barrier or resonance calculated, and a negative one means that the step gives out energy. Single points in PySCF, in a triple-zeta basis with diffuse functions (quadruple zeta for CCSD(T)), on ωB97X-D3(BJ) structures, with a shared spin–orbit shift and, unless the value is vertical, zero-point energy. A member may never have been made. Each ion has the lowest form that any start reached. Other isomers weren't searched for, and may lie lower. The check that follows covers only the members that are marked as within it. On 16 measured thresholds of dissociative ionisation (of halomethanes, three hydrides and three carbonyls), ωB97M-V is off by a mean of 0.25 eV (2.1%), which passes the limit of 3% that was set beforehand, as do its trends."], "members": [{"member": "e⁻ + SnMe → Sn⁺ + CH3 + 2 e⁻", "ωB97M-V": 9.3, "PBE0-D3(BJ)": 9.38, "r²SCAN-D4": 9.36, "B2GP-PLYP-D3(BJ)": 9.27, "CCSD(T)": 9.35}, {"member": "e⁻ + SnMe(NH2) → Sn(NH2)⁺ + CH3 + 2 e⁻", "ωB97M-V": 9.05, "PBE0-D3(BJ)": 9.04, "r²SCAN-D4": 8.97, "B2GP-PLYP-D3(BJ)": 8.98, "CCSD(T)": 9.07}, {"member": "e⁻ + SnMe(NH2)2 → Sn(NH2)2⁺ + CH3 + 2 e⁻", "ωB97M-V": 9.35, "PBE0-D3(BJ)": 9.26, "r²SCAN-D4": 9.13, "B2GP-PLYP-D3(BJ)": 9.2, "CCSD(T)": 9.35}, {"member": "e⁻ + SnMe(NH2)3 → Sn(NH2)3⁺ + CH3 + 2 e⁻", "note": "Sn(NH2)3⁺ keeps 2 imaginary modes, of up to 77i cm⁻¹, which pushing the atoms that way didn't remove.", "ωB97M-V": 9.37, "PBE0-D3(BJ)": 9.28, "r²SCAN-D4": 9.19, "B2GP-PLYP-D3(BJ)": 9.31, "CCSD(T)": 9.44}], "agreement": {"margin": 0.05, "all methods": {"on_each_member's_sign": {"agree": 4, "disagree": 0}, "on_each_pair's_order": {"agree": 3, "disagree": 1, "too_close_to_tell": 2}}, "PBE0-D3(BJ) against ωB97M-V": {"on_each_member's_sign": {"agree": 4, "disagree": 0}, "on_each_pair's_order": {"agree": 3, "disagree": 1, "too_close_to_tell": 2}, "mean_difference": -0.0275, "mean_absolute_difference_as_percent_of_the_mean_size": 0.7, "mean_absolute_difference_in_changes_between_members_as_percent_of_their_mean_size": 58.4}, "r²SCAN-D4 against ωB97M-V": {"on_each_member's_sign": {"agree": 4, "disagree": 0}, "on_each_pair's_order": {"agree": 3, "disagree": 1, "too_close_to_tell": 2}, "mean_difference": -0.105, "mean_absolute_difference_as_percent_of_the_mean_size": 1.5, "mean_absolute_difference_in_changes_between_members_as_percent_of_their_mean_size": 93.1}, "B2GP-PLYP-D3(BJ) against ωB97M-V": {"on_each_member's_sign": {"agree": 4, "disagree": 0}, "on_each_pair's_order": {"agree": 3, "disagree": 0, "too_close_to_tell": 3}, "mean_difference": -0.0775, "mean_absolute_difference_as_percent_of_the_mean_size": 0.8, "mean_absolute_difference_in_changes_between_members_as_percent_of_their_mean_size": 36.6}, "CCSD(T) against ωB97M-V": {"on_each_member's_sign": {"agree": 4, "disagree": 0}, "on_each_pair's_order": {"agree": 4, "disagree": 0, "too_close_to_tell": 2}, "mean_difference": 0.035, "mean_absolute_difference_as_percent_of_the_mean_size": 0.4, "mean_absolute_difference_in_changes_between_members_as_percent_of_their_mean_size": 23.8}}}, {"quantity": "the threshold at 0 K of dissociative attachment, with the electron on what remains, in eV", "methods_and_checks": ["A threshold is the least energy that an electron has to bring for the parts at rest, with no barrier or resonance calculated, and a negative one means that the step gives out energy. Single points in PySCF, in a triple-zeta basis with diffuse functions (quadruple zeta for CCSD(T)), on ωB97X-D3(BJ) structures, with a shared spin–orbit shift and, unless the value is vertical, zero-point energy. A member may never have been made. Each ion has the lowest form that any start reached. Other isomers weren't searched for, and may lie lower. Thresholds of attachment aren't checked against measurements."], "members": [{"member": "e⁻ + SnMe → Sn⁻ + CH3", "ωB97M-V": 1.15, "PBE0-D3(BJ)": 0.98, "r²SCAN-D4": 0.75, "B2GP-PLYP-D3(BJ)": 1.09, "CCSD(T)": 0.98}, {"member": "e⁻ + SnMe(NH2) → Sn(NH2)⁻ + CH3", "ωB97M-V": 1.95, "PBE0-D3(BJ)": 1.78, "r²SCAN-D4": 1.58, "B2GP-PLYP-D3(BJ)": 1.91, "CCSD(T)": 1.87}, {"member": "e⁻ + SnMe(NH2)2 → Sn(NH2)2⁻ + CH3", "ωB97M-V": 0.79, "PBE0-D3(BJ)": 0.77, "r²SCAN-D4": 0.63, "B2GP-PLYP-D3(BJ)": 0.71, "CCSD(T)": 0.7}, {"member": "e⁻ + SnMe(NH2)3 → Sn(NH2)3⁻ + CH3", "ωB97M-V": 0.81, "PBE0-D3(BJ)": 0.8, "r²SCAN-D4": 0.57, "B2GP-PLYP-D3(BJ)": 0.73, "CCSD(T)": 0.77}], "agreement": {"margin": 0.05, "all methods": {"on_each_member's_sign": {"agree": 4, "disagree": 0}, "on_each_pair's_order": {"agree": 5, "disagree": 1}}, "PBE0-D3(BJ) against ωB97M-V": {"on_each_member's_sign": {"agree": 4, "disagree": 0}, "on_each_pair's_order": {"agree": 5, "disagree": 0, "too_close_to_tell": 1}, "mean_difference": -0.0925, "mean_absolute_difference_as_percent_of_the_mean_size": 7.9, "mean_absolute_difference_in_changes_between_members_as_percent_of_their_mean_size": 16.5}, "r²SCAN-D4 against ωB97M-V": {"on_each_member's_sign": {"agree": 4, "disagree": 0}, "on_each_pair's_order": {"agree": 5, "disagree": 0, "too_close_to_tell": 1}, "mean_difference": -0.292, "mean_absolute_difference_as_percent_of_the_mean_size": 24.9, "mean_absolute_difference_in_changes_between_members_as_percent_of_their_mean_size": 22.3}, "B2GP-PLYP-D3(BJ) against ωB97M-V": {"on_each_member's_sign": {"agree": 4, "disagree": 0}, "on_each_pair's_order": {"agree": 5, "disagree": 0, "too_close_to_tell": 1}, "mean_difference": -0.065, "mean_absolute_difference_as_percent_of_the_mean_size": 5.5, "mean_absolute_difference_in_changes_between_members_as_percent_of_their_mean_size": 3.7}, "CCSD(T) against ωB97M-V": {"on_each_member's_sign": {"agree": 4, "disagree": 0}, "on_each_pair's_order": {"agree": 5, "disagree": 0, "too_close_to_tell": 1}, "mean_difference": -0.095, "mean_absolute_difference_as_percent_of_the_mean_size": 8.1, "mean_absolute_difference_in_changes_between_members_as_percent_of_their_mean_size": 10.5}}}]}